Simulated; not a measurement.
{"formula": "BN", "space_group": "F-43m", "property": "point defect", "of": {"defect": "Si on N's site"}, "method": {"name": "HSE06 supercell at one k-point, with the atoms relaxed from where r²SCAN left them after a search in PBEsol, and corrected for its size, with r²SCAN's changes of energy in a larger supercell of 280 atoms", "program": "VASP 6.6.1, with our DFT code for the band gap and the permittivities, and pydefect 0.10.1 for the correction", "known_error": "Only two deep acceptors' levels were checked, which were 0.06 and 0.13 eV deeper than measured; it binds localised holes less deeply than our study in r²SCAN, by up to 2 eV in the widest gaps; those tests had no larger supercell and no relaxation in the hybrid."}, "notes": ["Each charge's spin was chosen in PBEsol, at a k-point that splits degenerate levels, so a higher one may be the true one. Only the nearest neighbours are listed, so longer bonds may be left out.", "The remaining notes are on the crystal's structure and ground state.", "The measured crystal that matches it was made under high pressure, and may be only metastable at normal pressure.", "A real form can lie above another if it is made at high pressure or temperature. DFT can also misrank two forms, as r²SCAN puts rutile above anatase, and hcp Co above bcc.", "The gap in r²SCAN is typically 20 to 30% too narrow, by our tests."], "caution": "Some of these results are doubtful; see the notes after them.", "values": {"host_band_gap_eV": 5.8, "stable_charges": null, "transition_levels": [{"charges": "+3/+2", "above_valence_band_eV": null, "below_conduction_band_eV": null}, {"charges": "+2/+1", "above_valence_band_eV": null, "below_conduction_band_eV": null}, {"charges": "+1/0", "above_valence_band_eV": null, "below_conduction_band_eV": null}, {"charges": "0/-1", "above_valence_band_eV": 2.83, "below_conduction_band_eV": 2.97}], "capture_of_a_carrier": {"charge_before": 0, "captures": "electron", "zero_phonon_line_eV": 2.97, "relaxation_energy_eV": 0.68, "mean_phonon_energy_meV": 136, "huang_rhys_factor": 5.0, "classical_barrier_to_nonradiative_capture_eV": 1.94, "emission_peak_if_radiative_eV": 2.29, "emission_width_at_300_K_eV": 0.72}}, "structure": {"cell": {"a": 3.61}, "sites": [["B", "4a", 0, 0, 0], ["N", "4c", 0.25, 0.25, 0.25]], "relaxed_in": "r²SCAN", "starting_structure": "a measured one from the Crystallography Open Database"}, "ground_state": {"method": "r²SCAN", "program": "our DFT code", "energy_above_hull_meV_per_atom": 59, "magnetic_order": "none"}, "notes_on_the_results": {"notes": ["Charges from +3 to −1 were calculated, in a supercell of 128 atoms whose images lie 10.2 Å apart. There, at one mean-value k-point, away from Γ, VASP relaxed 13 defect structures with PBEsol, and then, with r²SCAN, the best at each charge that the defect held. A relaxation stops, often at its first step in the second functional, once it is predicted to gain under 4 meV more in the first or 8 meV in the second, and that gain is counted. One that runs out of steps may have up to 50 meV left. The size correction (after Kumagai and Oba) uses a static permittivity of 6.9.", "VASP then relaxed the perfect cell and six of the defect's structures in HSE06, on the same lattice. The perfect cell's atoms hardly moved. The valence-band top is the perfect cell's highest level, moved by r²SCAN's step from its k-point to the true top, and the gap of 5.8 eV is HSE06's by our DFT code.", "The study in r²SCAN has these doubts. At a charge of +1 the second hole comes out 1.08 eV less deep than the first, but from plain r²SCAN, which tends to spread such carriers. So that charge may well lie lower, and its energy and levels aren't settled. That charge may be the lowest in mid-gap, so the energy there isn't settled. Whether a charge more positive than +1 is stable isn't known, since that turns on an energy that this method can't give. The hybrid started only from its structures, so a level beside a charge of +1 isn't settled here either.", "With r²SCAN, VASP also relaxed the states that are stable or nearly so in a larger supercell, of 280 atoms whose images lie 13.0 Å apart, and corrected them likewise. That changed their energies by −0.09 eV at +3, 0.00 eV at +2, −0.04 eV at +1, −0.04 eV at 0 and −0.27 eV at −1. HSE06 wasn't run in that cell, and its energies at those charges are given the same changes. A still larger cell might move a level by up to as much again, either way.", "As the Fermi level rises through the gap, the defect's charge seems to go from +3 to +2, then +1, then 0, then −1. (+3/+2) isn't settled, and came out 0.05 eV above the valence-band top and 5.75 eV below the conduction-band bottom. (+2/+1) isn't settled, and came out 0.77 eV above the valence-band top and 5.03 eV below the conduction-band bottom. (+1/0) isn't settled, and came out 1.92 eV above the valence-band top and 3.88 eV below the conduction-band bottom. (0/−1) lies 2.83 eV above the valence-band top and 2.97 eV below the conduction-band bottom.", "Counting from the valence-band top, the study from r²SCAN's energies, in the same gap, has (+3/+2) at 0.27 eV; (+2/+1) at 0.93 eV; (+1/0) unsettled at 2.00 eV; (0/−1) at 3.08 eV. That study's energy at a charge of 0 isn't plain r²SCAN's, whose self-interaction tends to spread a carrier. The trapped hole's energy is taken from its orbital, as calculated in the same structure without that carrier. Not all of that study's levels are settled.", "At a charge of −1, it has 4 B at 1.78 Å, where N had 4 B at 1.56 Å. At a charge of 0, with one unpaired electron and 56% of the atoms' spin on one B and one Si, it has 4 B at 1.79 to 1.89 Å, where N had 4 B at 1.56 Å. At a charge of +1, with two unpaired electrons and 54% of the atoms' spin on one Si and two B, it has 4 B at 1.81 to 1.89 Å, where N had 4 B at 1.56 Å. At a charge of +2, with one unpaired electron and 48% of the atoms' spin on one Si and one B, it has 4 B at 1.81 to 2.07 Å, where N had 4 B at 1.56 Å. At a charge of +3, it has 4 B at 1.82 to 2.06 Å, where N had 4 B at 1.56 Å.", "The defect's own relaxation in HSE06 gained 0.06 eV at +3, 0.05 eV at +2, 0.01 eV at +1, 0.01 eV at 0 and 0.00 eV at −1. With self-interaction taken out, the study in r²SCAN traps a hole 3.08 eV from the valence-band top, at a charge of 0. Methods can differ by half an eV or more on such a carrier, even on one structure.", "At a charge of 0 the defect can capture an electron from the conduction-band bottom, which frees 2.97 eV. The atoms then move, by 0.6 amu^½ Å in mass-weighted distance, and give 0.68 eV to phonons, so the emission peaks at 2.29 eV. Of that relaxation, 0.17 eV is the correction for the cell's size, mostly for the ions' polarisation beyond it. The motion and its forces are only those within the cell. By the forces that set off that motion, the phonons' mean energy is 136 meV, and so the Huang–Rhys factor is 5.0. That makes the band 0.71 eV wide at half its height in the cold, and 0.72 eV at 300 K. The two states' parabolas cross 1.9 eV up, which is the classical barrier to capture without light. Any error in HSE06's gap passes into these energies. Stiff modes rule the phonons' mean energy, so the Huang–Rhys factor is a lower bound. In our one test, HSE06 put the emission of C in GaN 0.6 eV too low.", "That near the valence-band top, and at so high a charge, (+3/+2) may not lie in the gap at all, given the error of the correction for the cell's size.", "HSE06 often makes so wide a gap too narrow, by a few tenths of an eV or, in the widest, by over 2 eV, so levels may lie further from one edge or both than is given, and one just inside the true gap may be missed.", "The remaining notes are on the crystal's structure and ground state.", "The crystal lies 59 meV per atom above another structure of this formula, a measured one (COD 9008997) in space group P6_3/mmc, whose strongest bonds, judged by their lengths, form layers."]}, "run_times": {"this_property": ["Our DFT code, r²SCAN single point (2 atoms, 9×9×9 k-mesh): 5 s on 4 vCPUs (AMD EPYC).", "Our DFT code, HSE06 single point with band energies (2 atoms, 432 k-points, bands at 1 k-point): 8 s on 16 vCPUs (AMD EPYC).", "Our DFT code, r²SCAN single point with band energies (2 atoms, 11×11×11 k-mesh, bands at 4 k-points): 2 s on 4 vCPUs (Intel Xeon 6975P-C).", "Our DFT code, r²SCAN DFPT Γ-point phonons, permittivity and Born charges with their ground state (2 atoms, 9×9×9 k-mesh, 9×9×9 k-mesh for the density and further k-points of its own for the field's response): 5 s on 4 vCPUs (Intel Xeon 6975P-C).", "pydefect, finite-size charge corrections, 31 runs: 2 to 4 s each on 4 vCPUs, summing to 76 s.", "Its runs, timed or not, include those on the perfect crystal, and the semilocal search for the defect's structures."]}}